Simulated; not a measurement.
{"series": "Hf0.5Zr0.5O2 with 2 X on cation sites, 1 Ge on cation sites and 1 anion vacancy, in a cell of 32 formula units, stress-free", "what_changes": "the element X", "about": "These values are gathered from the members' own records, and the series may have further members that aren't given here. A pair of members is compared in the methods that have both. The methods disagree on it if two put it in opposite orders, each by more than any stated margin, and it's otherwise too close to tell if one is within that margin. Signs are counted likewise. A percentage is null where the mean size is within the margin. Agreement between methods doesn't show that they're right.", "quantities": [{"quantity": "the monoclinic (P2₁/c) phase's energy over the polar phase's, in meV per formula unit", "methods_and_checks": ["DFT, from structures that the learned potential PET-MAD proposed. Each semilocal functional has its own relaxations, and any other method is a single point on those of r²SCAN+rVV10. The nearest checks against measurements follow, for r²SCAN+rVV10. The tetragonal phase's energy over the monoclinic's at 0 K, against the heats of that change in hot HfO2 and ZrO2: 28% too high on 2 values (mark 30%); the change is 98% off. This missed our marks. Whether the dopants with which one lab found a high remanent polarisation (Y, La, Sr, Ba, Nd, Sm and Er) favour polar over monoclinic HfO2, at 6.25%, more than those with a low one (Al, Ga, In, Mg, Co and Ni): 42 of 42 pairs go the right way. This met our marks. The order within either group wasn't tested. Which way HfO2's phases move with more Y, Sr, Ba, Mg or Ce, against experiment: 5 of 6 go the right way. This met our marks. The wrong one is Mg's."], "members": [{"member": "Al", "r²SCAN+rVV10": -23.6, "r²SCAN": -38.7, "PBEsol": -40.7, "LDA": -27.9, "HSE06": -50.9}, {"member": "Y", "r²SCAN+rVV10": -25.5, "r²SCAN": -42.6, "PBEsol": -43.4, "LDA": -29.2, "HSE06": -54.6}, {"member": "La", "r²SCAN+rVV10": -16.9, "r²SCAN": -29.0, "PBEsol": -30.6, "LDA": -21.3, "HSE06": -35.8}, {"member": "Gd", "r²SCAN+rVV10": -24.4, "r²SCAN": -41.4, "PBEsol": -42.3, "LDA": -28.1, "HSE06": -53.0}], "agreement": {"margin": 2.0, "all methods": {"on_each_member's_sign": {"agree": 4, "disagree": 0}, "on_each_pair's_order": {"agree": 3, "disagree": 0, "too_close_to_tell": 3}}, "r²SCAN against r²SCAN+rVV10": {"on_each_member's_sign": {"agree": 4, "disagree": 0}, "on_each_pair's_order": {"agree": 3, "disagree": 0, "too_close_to_tell": 3}, "mean_difference": -15.3, "mean_absolute_difference_as_percent_of_the_mean_size": 67.8, "mean_absolute_difference_in_changes_between_members_as_percent_of_their_mean_size": 63.5}, "PBEsol against r²SCAN+rVV10": {"on_each_member's_sign": {"agree": 4, "disagree": 0}, "on_each_pair's_order": {"agree": 3, "disagree": 0, "too_close_to_tell": 3}, "mean_difference": -16.6, "mean_absolute_difference_as_percent_of_the_mean_size": 73.7, "mean_absolute_difference_in_changes_between_members_as_percent_of_their_mean_size": 50.4}, "LDA against r²SCAN+rVV10": {"on_each_member's_sign": {"agree": 4, "disagree": 0}, "on_each_pair's_order": {"agree": 3, "disagree": 0, "too_close_to_tell": 3}, "mean_difference": -4.03, "mean_absolute_difference_as_percent_of_the_mean_size": 17.8, "mean_absolute_difference_in_changes_between_members_as_percent_of_their_mean_size": 10.2}, "HSE06 against r²SCAN+rVV10": {"on_each_member's_sign": {"agree": 4, "disagree": 0}, "on_each_pair's_order": {"agree": 3, "disagree": 0, "too_close_to_tell": 3}, "mean_difference": -26.0, "mean_absolute_difference_as_percent_of_the_mean_size": 114.9, "mean_absolute_difference_in_changes_between_members_as_percent_of_their_mean_size": 119.9}}}, {"quantity": "the tetragonal (P4₂/nmc) phase's energy over the polar phase's, in meV per formula unit", "methods_and_checks": ["DFT, from structures that the learned potential PET-MAD proposed. Each semilocal functional has its own relaxations, and any other method is a single point on those of r²SCAN+rVV10. The nearest checks against measurements follow, for r²SCAN+rVV10. The tetragonal phase's energy over the monoclinic's at 0 K, against the heats of that change in hot HfO2 and ZrO2: 28% too high on 2 values (mark 30%); the change is 98% off. This missed our marks. Whether the dopants with which one lab found a high remanent polarisation (Y, La, Sr, Ba, Nd, Sm and Er) favour polar over monoclinic HfO2, at 6.25%, more than those with a low one (Al, Ga, In, Mg, Co and Ni): 42 of 42 pairs go the right way. This met our marks. The order within either group wasn't tested. Which way HfO2's phases move with more Y, Sr, Ba, Mg or Ce, against experiment: 5 of 6 go the right way. This met our marks. The wrong one is Mg's."], "members": [{"member": "Al", "note": "Its own record lists a doubt. The cell that is listed as tetragonal is so only on average. It has distorted with the cell's own period, and only 47% of the Hf and Zr that could have eight bonds keep them. An undistorted tetragonal phase would lie higher.", "r²SCAN+rVV10": -19.5, "r²SCAN": -19.6, "PBEsol": -16.8, "LDA": -22.0, "HSE06": -22.5}, {"member": "Y", "r²SCAN+rVV10": -8.4, "r²SCAN": -2.7, "PBEsol": -8.6, "LDA": -22.8, "HSE06": -5.4}, {"member": "La", "r²SCAN+rVV10": -16.7, "r²SCAN": -10.1, "PBEsol": -15.5, "LDA": -30.1, "HSE06": -11.4}, {"member": "Gd", "r²SCAN+rVV10": -12.1, "r²SCAN": -6.4, "PBEsol": -12.1, "LDA": -25.9, "HSE06": -9.5}], "agreement": {"margin": 2.0, "all methods": {"on_each_member's_sign": {"agree": 4, "disagree": 0}, "on_each_pair's_order": {"agree": 2, "disagree": 2, "too_close_to_tell": 2}}, "r²SCAN against r²SCAN+rVV10": {"on_each_member's_sign": {"agree": 4, "disagree": 0}, "on_each_pair's_order": {"agree": 6, "disagree": 0}, "mean_difference": 4.47, "mean_absolute_difference_as_percent_of_the_mean_size": 31.9, "mean_absolute_difference_in_changes_between_members_as_percent_of_their_mean_size": 53.0}, "PBEsol against r²SCAN+rVV10": {"on_each_member's_sign": {"agree": 4, "disagree": 0}, "on_each_pair's_order": {"agree": 5, "disagree": 0, "too_close_to_tell": 1}, "mean_difference": 0.925, "mean_absolute_difference_as_percent_of_the_mean_size": 7.2, "mean_absolute_difference_in_changes_between_members_as_percent_of_their_mean_size": 26.1}, "LDA against r²SCAN+rVV10": {"on_each_member's_sign": {"agree": 4, "disagree": 0}, "on_each_pair's_order": {"agree": 3, "disagree": 2, "too_close_to_tell": 1}, "mean_difference": -11.0, "mean_absolute_difference_as_percent_of_the_mean_size": 77.8, "mean_absolute_difference_in_changes_between_members_as_percent_of_their_mean_size": 95.3}, "HSE06 against r²SCAN+rVV10": {"on_each_member's_sign": {"agree": 4, "disagree": 0}, "on_each_pair's_order": {"agree": 5, "disagree": 0, "too_close_to_tell": 1}, "mean_difference": 1.97, "mean_absolute_difference_as_percent_of_the_mean_size": 24.5, "mean_absolute_difference_in_changes_between_members_as_percent_of_their_mean_size": 66.8}}}, {"quantity": "the polar phase's gap, in eV", "methods_and_checks": ["DFT, from structures that the learned potential PET-MAD proposed. Each semilocal functional has its own relaxations, and any other method is a single point on those of r²SCAN+rVV10. The gap counts a defect's level. The nearest checks against measurements follow. The HSE06 gap, against a film of Hf0.5Zr0.5O2: 6% too high on 1 value (mark 10%). This met our marks."], "members": [{"member": "Al", "r²SCAN+rVV10": 4.07, "r²SCAN": 4.1, "PBEsol": 3.62, "LDA": 3.62, "HSE06": 5.2}, {"member": "Y", "r²SCAN+rVV10": 4.07, "r²SCAN": 4.08, "PBEsol": 3.6, "LDA": 3.63, "HSE06": 5.18}, {"member": "La", "r²SCAN+rVV10": 3.76, "r²SCAN": 3.79, "PBEsol": 3.17, "LDA": 3.17, "HSE06": 4.9}, {"member": "Gd", "r²SCAN+rVV10": 4.11, "r²SCAN": 4.11, "PBEsol": 3.63, "LDA": 3.67, "HSE06": 5.22}], "agreement": {"margin": 0.03, "all methods": {"on_each_member's_sign": {"agree": 4, "disagree": 0}, "on_each_pair's_order": {"agree": 3, "disagree": 0, "too_close_to_tell": 3}}, "r²SCAN against r²SCAN+rVV10": {"on_each_member's_sign": {"agree": 4, "disagree": 0}, "on_each_pair's_order": {"agree": 3, "disagree": 0, "too_close_to_tell": 3}, "mean_difference": 0.0175, "mean_absolute_difference_as_percent_of_the_mean_size": 0.4, "mean_absolute_difference_in_changes_between_members_as_percent_of_their_mean_size": 10.5}, "PBEsol against r²SCAN+rVV10": {"on_each_member's_sign": {"agree": 4, "disagree": 0}, "on_each_pair's_order": {"agree": 3, "disagree": 0, "too_close_to_tell": 3}, "mean_difference": -0.498, "mean_absolute_difference_as_percent_of_the_mean_size": 12.4, "mean_absolute_difference_in_changes_between_members_as_percent_of_their_mean_size": 41.0}, "LDA against r²SCAN+rVV10": {"on_each_member's_sign": {"agree": 4, "disagree": 0}, "on_each_pair's_order": {"agree": 5, "disagree": 0, "too_close_to_tell": 1}, "mean_difference": -0.48, "mean_absolute_difference_as_percent_of_the_mean_size": 12.0, "mean_absolute_difference_in_changes_between_members_as_percent_of_their_mean_size": 43.8}, "HSE06 against r²SCAN+rVV10": {"on_each_member's_sign": {"agree": 4, "disagree": 0}, "on_each_pair's_order": {"agree": 4, "disagree": 0, "too_close_to_tell": 2}, "mean_difference": 1.12, "mean_absolute_difference_as_percent_of_the_mean_size": 28.0, "mean_absolute_difference_in_changes_between_members_as_percent_of_their_mean_size": 10.5}}}, {"quantity": "the barrier to uniform reversal by the tetragonal structure, in meV per formula unit", "methods_and_checks": ["DFT, from structures that the learned potential PET-MAD proposed. Each semilocal functional has its own relaxations, and any other method is a single point on those of r²SCAN+rVV10. A barrier is its top over the starting state, so it leaves out the larger climb from any lower structure on the way. Barriers have no measured values. The nearest checks against measurements follow, for r²SCAN+rVV10. The steepest slope of a uniform reversal's energy against its polarisation, on the route where it's least, against the coercive fields along c of (111) HfO2 films with Ce, Y or Zr: 7.7 times as large on 5 values (mark 50%). This missed our marks. Films switch by nuclei and moving walls."], "members": [{"member": "Al", "r²SCAN+rVV10": 54.1, "r²SCAN": 51.9, "PBEsol": 52.3, "LDA": 54.2, "HSE06": 50.5}, {"member": "Y", "r²SCAN+rVV10": 42.1, "r²SCAN": 42.1, "PBEsol": 40.1, "LDA": 38.2, "HSE06": 41.4}, {"member": "La", "note": "Its own record lists a doubt. On the route by the tetragonal structure, in r²SCAN+rVV10, r²SCAN, PBEsol and LDA, an atom ends on another site than its own, as when it fills a vacancy. That hop is part of the route's energies and of the charge that it moves.", "r²SCAN+rVV10": 34.4, "r²SCAN": 36.0, "PBEsol": 33.2, "LDA": 28.6, "HSE06": 36.8}, {"member": "Gd", "r²SCAN+rVV10": 39.4, "r²SCAN": 39.5, "PBEsol": 37.5, "LDA": 35.3, "HSE06": 38.5}], "agreement": {"margin": 2.0, "all methods": {"on_each_member's_sign": {"agree": 4, "disagree": 0}, "on_each_pair's_order": {"agree": 5, "disagree": 0, "too_close_to_tell": 1}}, "r²SCAN against r²SCAN+rVV10": {"on_each_member's_sign": {"agree": 4, "disagree": 0}, "on_each_pair's_order": {"agree": 6, "disagree": 0}, "mean_difference": -0.125, "mean_absolute_difference_as_percent_of_the_mean_size": 2.3, "mean_absolute_difference_in_changes_between_members_as_percent_of_their_mean_size": 18.6}, "PBEsol against r²SCAN+rVV10": {"on_each_member's_sign": {"agree": 4, "disagree": 0}, "on_each_pair's_order": {"agree": 6, "disagree": 0}, "mean_difference": -1.72, "mean_absolute_difference_as_percent_of_the_mean_size": 4.1, "mean_absolute_difference_in_changes_between_members_as_percent_of_their_mean_size": 4.0}, "LDA against r²SCAN+rVV10": {"on_each_member's_sign": {"agree": 4, "disagree": 0}, "on_each_pair's_order": {"agree": 6, "disagree": 0}, "mean_difference": -3.42, "mean_absolute_difference_as_percent_of_the_mean_size": 8.2, "mean_absolute_difference_in_changes_between_members_as_percent_of_their_mean_size": 29.0}, "HSE06 against r²SCAN+rVV10": {"on_each_member's_sign": {"agree": 4, "disagree": 0}, "on_each_pair's_order": {"agree": 5, "disagree": 0, "too_close_to_tell": 1}, "mean_difference": -0.7, "mean_absolute_difference_as_percent_of_the_mean_size": 4.5, "mean_absolute_difference_in_changes_between_members_as_percent_of_their_mean_size": 29.4}}}, {"quantity": "the barrier to uniform reversal across the cation planes, in meV per formula unit", "methods_and_checks": ["DFT, from structures that the learned potential PET-MAD proposed. Each semilocal functional has its own relaxations, and any other method is a single point on those of r²SCAN+rVV10. A barrier is its top over the starting state, so it leaves out the larger climb from any lower structure on the way. Barriers have no measured values. The nearest checks against measurements follow, for r²SCAN+rVV10. The steepest slope of a uniform reversal's energy against its polarisation, on the route where it's least, against the coercive fields along c of (111) HfO2 films with Ce, Y or Zr: 7.7 times as large on 5 values (mark 50%). This missed our marks. Films switch by nuclei and moving walls."], "members": [{"member": "Al", "r²SCAN+rVV10": 163.1, "r²SCAN": 176.8, "PBEsol": 157.2, "LDA": 152.6, "HSE06": 193.1}, {"member": "Y", "r²SCAN+rVV10": 140.7, "r²SCAN": 152.9, "PBEsol": 140.5, "LDA": 137.0, "HSE06": 170.6}, {"member": "La", "r²SCAN+rVV10": 138.4, "r²SCAN": 149.1, "PBEsol": 139.8, "LDA": 137.3, "HSE06": 164.8}, {"member": "Gd", "r²SCAN+rVV10": 138.3, "r²SCAN": 150.2, "PBEsol": 138.2, "LDA": 134.6, "HSE06": 168.3}], "agreement": {"margin": 2.0, "all methods": {"on_each_member's_sign": {"agree": 4, "disagree": 0}, "on_each_pair's_order": {"agree": 4, "disagree": 1, "too_close_to_tell": 1}}, "r²SCAN against r²SCAN+rVV10": {"on_each_member's_sign": {"agree": 4, "disagree": 0}, "on_each_pair's_order": {"agree": 5, "disagree": 0, "too_close_to_tell": 1}, "mean_difference": 12.1, "mean_absolute_difference_as_percent_of_the_mean_size": 8.4, "mean_absolute_difference_in_changes_between_members_as_percent_of_their_mean_size": 12.1}, "PBEsol against r²SCAN+rVV10": {"on_each_member's_sign": {"agree": 4, "disagree": 0}, "on_each_pair's_order": {"agree": 4, "disagree": 0, "too_close_to_tell": 2}, "mean_difference": -1.2, "mean_absolute_difference_as_percent_of_the_mean_size": 1.3, "mean_absolute_difference_in_changes_between_members_as_percent_of_their_mean_size": 28.7}, "LDA against r²SCAN+rVV10": {"on_each_member's_sign": {"agree": 4, "disagree": 0}, "on_each_pair's_order": {"agree": 4, "disagree": 0, "too_close_to_tell": 2}, "mean_difference": -4.75, "mean_absolute_difference_as_percent_of_the_mean_size": 3.3, "mean_absolute_difference_in_changes_between_members_as_percent_of_their_mean_size": 36.8}, "HSE06 against r²SCAN+rVV10": {"on_each_member's_sign": {"agree": 4, "disagree": 0}, "on_each_pair's_order": {"agree": 5, "disagree": 0, "too_close_to_tell": 1}, "mean_difference": 29.1, "mean_absolute_difference_as_percent_of_the_mean_size": 20.0, "mean_absolute_difference_in_changes_between_members_as_percent_of_their_mean_size": 14.2}}}, {"quantity": "the barrier on the lowest free path found, in meV per formula unit", "methods_and_checks": ["DFT, from structures that the learned potential PET-MAD proposed. Each semilocal functional has its own relaxations, and any other method is a single point on those of r²SCAN+rVV10. A barrier is its top over the starting state, so it leaves out the larger climb from any lower structure on the way. On a free path the rows of atoms needn't reverse in step, so its barrier depends on the cell's size. The main method is r²SCAN+rVV10. The other methods have only the saddle that is highest in the main one. Barriers have no measured values. The nearest checks against measurements follow, for r²SCAN+rVV10. The steepest slope of a uniform reversal's energy against its polarisation, on the route where it's least, against the coercive fields along c of (111) HfO2 films with Ce, Y or Zr: 7.7 times as large on 5 values (mark 50%). This missed our marks. Films switch by nuclei and moving walls."], "members": [{"member": "Al", "r²SCAN+rVV10": 21.0, "r²SCAN": 18.5, "PBEsol": 22.3, "LDA": 24.0, "HSE06": 18.6}, {"member": "Y", "r²SCAN+rVV10": 32.0, "r²SCAN": 30.7, "PBEsol": 30.6, "LDA": 31.5, "HSE06": 28.7}, {"member": "La", "note": "The free path began as the route by the tetragonal structure. Its own record lists a doubt. On the route by the tetragonal structure, in r²SCAN+rVV10, r²SCAN, PBEsol and LDA, an atom ends on another site than its own, as when it fills a vacancy. That hop is part of the route's energies and of the charge that it moves.", "r²SCAN+rVV10": 20.2, "r²SCAN": 23.2, "PBEsol": 21.1, "LDA": 15.7, "HSE06": 25.0}, {"member": "Gd", "r²SCAN+rVV10": 29.8, "r²SCAN": 28.8, "PBEsol": 27.6, "LDA": 28.3, "HSE06": 27.8}], "agreement": {"margin": 2.0, "all methods": {"on_each_member's_sign": {"agree": 4, "disagree": 0}, "on_each_pair's_order": {"agree": 4, "disagree": 1, "too_close_to_tell": 1}}, "r²SCAN against r²SCAN+rVV10": {"on_each_member's_sign": {"agree": 4, "disagree": 0}, "on_each_pair's_order": {"agree": 4, "disagree": 0, "too_close_to_tell": 2}, "mean_difference": -0.45, "mean_absolute_difference_as_percent_of_the_mean_size": 7.6, "mean_absolute_difference_in_changes_between_members_as_percent_of_their_mean_size": 38.0}, "PBEsol against r²SCAN+rVV10": {"on_each_member's_sign": {"agree": 4, "disagree": 0}, "on_each_pair's_order": {"agree": 5, "disagree": 0, "too_close_to_tell": 1}, "mean_difference": -0.35, "mean_absolute_difference_as_percent_of_the_mean_size": 5.6, "mean_absolute_difference_in_changes_between_members_as_percent_of_their_mean_size": 29.0}, "LDA against r²SCAN+rVV10": {"on_each_member's_sign": {"agree": 4, "disagree": 0}, "on_each_pair's_order": {"agree": 5, "disagree": 0, "too_close_to_tell": 1}, "mean_difference": -0.875, "mean_absolute_difference_as_percent_of_the_mean_size": 9.2, "mean_absolute_difference_in_changes_between_members_as_percent_of_their_mean_size": 53.2}, "HSE06 against r²SCAN+rVV10": {"on_each_member's_sign": {"agree": 4, "disagree": 0}, "on_each_pair's_order": {"agree": 4, "disagree": 0, "too_close_to_tell": 2}, "mean_difference": -0.725, "mean_absolute_difference_as_percent_of_the_mean_size": 12.1, "mean_absolute_difference_in_changes_between_members_as_percent_of_their_mean_size": 55.9}}}, {"quantity": "the polarisation that reverses by the tetragonal structure, in μC/cm²", "methods_and_checks": ["DFT, from structures that the learned potential PET-MAD proposed. Each semilocal functional has its own relaxations, and any other method is a single point on those of r²SCAN+rVV10. The nearest checks against measurements follow, for r²SCAN+rVV10. The polarisation by the tetragonal route, against spontaneous ones inferred from Y-doped HfO2 films: 12% off on 3 values (mark 20%). This met our marks. That polarisation, against √3 times the remanent one of (111) HfO2 films with Ce, Y or Zr: 2.1 times as large on 5 values (mark 20%); the changes are 46% off; 2 of 2 go the right way. This missed our marks. A remanent value counts only the part of a film that is polar and switches."], "members": [{"member": "Al", "r²SCAN+rVV10": 38.3, "r²SCAN": 35.8, "PBEsol": 40.7, "LDA": 43.0}, {"member": "Y", "r²SCAN+rVV10": 45.3, "r²SCAN": 43.6, "PBEsol": 46.5, "LDA": 48.2}, {"member": "La", "note": "Its own record lists a doubt. On the route by the tetragonal structure, in r²SCAN+rVV10, r²SCAN, PBEsol and LDA, an atom ends on another site than its own, as when it fills a vacancy. That hop is part of the route's energies and of the charge that it moves.", "r²SCAN+rVV10": 46.7, "r²SCAN": 45.0, "PBEsol": 47.5, "LDA": 49.5}, {"member": "Gd", "r²SCAN+rVV10": 45.0, "r²SCAN": 43.4, "PBEsol": 46.2, "LDA": 47.8}], "agreement": {"margin": 0.3, "all methods": {"on_each_member's_sign": {"agree": 4, "disagree": 0}, "on_each_pair's_order": {"agree": 5, "disagree": 0, "too_close_to_tell": 1}}, "r²SCAN against r²SCAN+rVV10": {"on_each_member's_sign": {"agree": 4, "disagree": 0}, "on_each_pair's_order": {"agree": 5, "disagree": 0, "too_close_to_tell": 1}, "mean_difference": -1.88, "mean_absolute_difference_as_percent_of_the_mean_size": 4.3, "mean_absolute_difference_in_changes_between_members_as_percent_of_their_mean_size": 10.6}, "PBEsol against r²SCAN+rVV10": {"on_each_member's_sign": {"agree": 4, "disagree": 0}, "on_each_pair's_order": {"agree": 5, "disagree": 0, "too_close_to_tell": 1}, "mean_difference": 1.4, "mean_absolute_difference_as_percent_of_the_mean_size": 3.2, "mean_absolute_difference_in_changes_between_members_as_percent_of_their_mean_size": 18.8}, "LDA against r²SCAN+rVV10": {"on_each_member's_sign": {"agree": 4, "disagree": 0}, "on_each_pair's_order": {"agree": 5, "disagree": 0, "too_close_to_tell": 1}, "mean_difference": 3.3, "mean_absolute_difference_as_percent_of_the_mean_size": 7.5, "mean_absolute_difference_in_changes_between_members_as_percent_of_their_mean_size": 22.7}}}, {"quantity": "the polarisation that reverses across the cation planes, in μC/cm²", "methods_and_checks": ["DFT, from structures that the learned potential PET-MAD proposed. Each semilocal functional has its own relaxations, and any other method is a single point on those of r²SCAN+rVV10. The nearest checks against measurements follow, for r²SCAN+rVV10. The polarisation by the tetragonal route, against spontaneous ones inferred from Y-doped HfO2 films: 12% off on 3 values (mark 20%). This met our marks. That polarisation, against √3 times the remanent one of (111) HfO2 films with Ce, Y or Zr: 2.1 times as large on 5 values (mark 20%); the changes are 46% off; 2 of 2 go the right way. This missed our marks. A remanent value counts only the part of a film that is polar and switches."], "members": [{"member": "Al", "r²SCAN+rVV10": 79.3, "r²SCAN": 80.8, "PBEsol": 77.2, "LDA": 76.9}, {"member": "Y", "r²SCAN+rVV10": 69.6, "r²SCAN": 70.5, "PBEsol": 69.0, "LDA": 69.2}, {"member": "La", "r²SCAN+rVV10": 69.5, "r²SCAN": 70.6, "PBEsol": 69.3, "LDA": 69.4}, {"member": "Gd", "r²SCAN+rVV10": 69.5, "r²SCAN": 70.4, "PBEsol": 69.0, "LDA": 69.4}], "agreement": {"margin": 0.3, "all methods": {"on_each_member's_sign": {"agree": 4, "disagree": 0}, "on_each_pair's_order": {"agree": 3, "disagree": 0, "too_close_to_tell": 3}}, "r²SCAN against r²SCAN+rVV10": {"on_each_member's_sign": {"agree": 4, "disagree": 0}, "on_each_pair's_order": {"agree": 3, "disagree": 0, "too_close_to_tell": 3}, "mean_difference": 1.1, "mean_absolute_difference_as_percent_of_the_mean_size": 1.5, "mean_absolute_difference_in_changes_between_members_as_percent_of_their_mean_size": 6.8}, "PBEsol against r²SCAN+rVV10": {"on_each_member's_sign": {"agree": 4, "disagree": 0}, "on_each_pair's_order": {"agree": 3, "disagree": 0, "too_close_to_tell": 3}, "mean_difference": -0.85, "mean_absolute_difference_as_percent_of_the_mean_size": 1.2, "mean_absolute_difference_in_changes_between_members_as_percent_of_their_mean_size": 19.7}, "LDA against r²SCAN+rVV10": {"on_each_member's_sign": {"agree": 4, "disagree": 0}, "on_each_pair's_order": {"agree": 3, "disagree": 0, "too_close_to_tell": 3}, "mean_difference": -0.75, "mean_absolute_difference_as_percent_of_the_mean_size": 1.0, "mean_absolute_difference_in_changes_between_members_as_percent_of_their_mean_size": 24.4}}}]}